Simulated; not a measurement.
{"formula": "GeO2", "space_group": "P4_12_12", "property": "point defect", "of": {"defect": "C on O's site"}, "method": {"name": "r²SCAN supercell at one k-point, searched from several starting structures in PBEsol, corrected for its size, and set against HSE06's band edges", "program": "VASP 6.6.1, with our DFT code for the band edges and the permittivity, and pydefect 0.10.1 for the correction", "known_error": "Twenty-four acceptors' levels were 0.26 eV from measured ones on average, and mostly too deep; formation energies were 0.5 eV off for Schottky and Frenkel pairs, nearly all in halides, and a like calculation of neutral oxygen vacancies was 0.8 eV off."}, "notes": ["Charges from +2 to −2 were calculated, in a supercell of 48 atoms whose images lie 10.0 Å apart. There, at one mean-value k-point, away from Γ, VASP relaxed 15 defect structures with PBEsol, and then, with r²SCAN, the best at each charge that the defect held. A relaxation stops, often at its first step in the second functional, once it is predicted to gain under 4 meV more in the first or 8 meV in the second, and that gain is counted. One that runs out of steps may have up to 50 meV left. The size correction (after Kumagai and Oba) uses a static permittivity of 4.7 to 5.7 by axis.", "Each charge's spin was chosen at a k-point that splits degenerate levels, and in PBEsol unless another came close there, so a higher one may be the true one. Only the nearest neighbours are listed, so longer bonds may be left out.", "The remaining notes are on the crystal's structure and ground state.", "The gap in r²SCAN is typically 20 to 30% too narrow, by our tests."], "caution": "Some of these results are doubtful; see the notes after them.", "structure": {"cell": {"a": 4.98, "c": 7.11}, "sites": [["Ge", "4a", 0.1742, 0.1742, 0], ["O", "8b", 0.1671, 0.7742, 0.4573]], "relaxed_in": "r²SCAN", "starting_structure": "a calculated one from the Materials Project"}, "values": {"stable_charges": null, "transition_levels": null, "formation_energy_with_fermi_level_at_valence_band_top_eV": null, "formation_energy_with_fermi_level_in_mid_gap_eV": null}, "ground_state": {"method": "r²SCAN", "program": "our DFT code", "energy_above_hull_meV_per_atom": 72, "magnetic_order": "none"}, "notes_on_the_results": {"notes": ["The band edges are HSE06's, by our DFT code, 5.4 eV apart. Aligned by the mean electrostatic potential, HSE06's valence-band top lies 0.86 eV below r²SCAN's, and its conduction-band bottom 0.37 eV above r²SCAN's, whose gap is 4.21 eV with the supercell's settings. Unless it is said below, a deep level stays put while those edges move, so its depth changes by that edge's shift.", "The defect's levels aren't settled, since at a charge of +2 and +1 the whole cell rearranged.", "The study goes on without counting those runs of the defect, so none of the numbers below is settled. That leaves no calculated state at a charge of +2 and +1, though one there may be stable. It may lie far lower, so any formation energy below may be far too high, and any charge beyond those that were calculated is a guess. As the Fermi level rises through the gap, the defect's charge goes from 0 to −1. (0/−1) lies 4.18 eV above the valence-band top and 1.27 eV below the conduction-band bottom.", "At a charge of −1, with one unpaired electron and 84% of the atoms' spin on one C, it has 2 Ge at 1.90 Å, where O had 2 Ge at 1.75 Å, and lies 0.4 Å off the site. At a charge of 0, with two unpaired electrons and 84% of the atoms' spin on one C, it has 2 Ge at 1.89 Å, where O had 2 Ge at 1.75 Å.", "Formation energy, not settled: 4.31 eV with the Fermi level in mid-gap (4.31 eV at the valence-band top and 3.05 eV at the conduction-band bottom), under the conditions of growth that favour the defect most, with chemical potentials, counted from the elements at 0 K, of 0.00 eV for C and −2.62 eV for O, in equilibrium with elemental C and elemental Ge.", "At a charge of −1 the defect can capture a hole from the valence-band top, which frees 4.18 eV. Its luminescence isn't settled, since its levels aren't, so these numbers are only for information. The atoms then move, by 10.4 amu^½ Å in mass-weighted distance, and give 2.09 eV to phonons, so the emission peaks at 2.09 eV. Of that relaxation, 0.36 eV is the correction for the cell's size, mostly for the ions' polarisation beyond it. The motion and its forces are only those within the cell. By the forces that set off that motion, the phonons' mean energy is 36 meV, and so the Huang–Rhys factor is 58. That makes the band 0.64 eV wide at half its height in the cold, and 0.83 eV at 300 K. The two states' parabolas cross 0.52 eV up, which is the classical barrier to capture without light. Any error in HSE06's gap passes into these energies.", "At a charge of +2, +1 and 0 at least one starting structure didn't settle, or rearranged the whole cell, and is left out.", "These further numbers aren't settled. States at a charge of +2 and +1 aren't counted, since the whole cell rearranged. If they are counted, then by r²SCAN's own states, at +2, +1, 0, −1 and −2, (+2/0) lies 2.67 eV above the valence-band top, and the uncounted state at a charge of +1 misses being stable by 0.09 eV.", "The remaining notes are on the crystal's structure and ground state.", "The crystal lies 72 meV per atom above another structure of this formula, one from the Materials Project in space group P4_2/mnm."]}, "run_times": {"this_property": ["Our DFT code, r²SCAN single point (12 atoms, 64 k-points): 4 s on 4 vCPUs (AMD EPYC 9R45).", "Our DFT code, HSE06 single point (12 atoms, 32 k-points): 11 s on 16 vCPUs (AMD EPYC).", "Our DFT code, r²SCAN single point with band energies (12 atoms, 108 k-points, bands at 4 k-points): 6 s on 4 vCPUs (Intel Xeon 6975P-C).", "Our DFT code, r²SCAN DFPT Γ-point phonons, permittivity and Born charges with their ground state (12 atoms, 64 k-points, further k-points of its own for the field's response): 24 s on 16 vCPUs (AMD EPYC).", "pydefect, finite-size charge corrections, 17 runs: 2 to 3 s each on 4 vCPUs, summing to 40 s.", "Its runs, timed or not, include those on the perfect crystal, and any on an element, but not those behind its hull of competing phases."]}}